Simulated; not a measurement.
{"formula": "WFe3Ir4", "space_group": "C2/m", "property": "plasma frequency and Fermi velocity", "method": {"name": "r²SCAN", "program": "The DFT code and BoltzTraP2 26.3.1", "known_error": "In our tests on 28 metals, its plasma frequencies missed the measured ones by 13% in the median and were mostly too high, most of all in the magnets Fe and FeSn, at 1.7 and 2.6 times the measured."}, "notes": ["BoltzTraP2 interpolated the bands from 12138 irreducible k-points. The sums over the Fermi surface are at 300 K, without spin–orbit coupling. The plasma frequency is Drude's, unscreened. All electrons are taken to have one mean free path λ, which isn't calculated. Correlations that make electrons heavier are left out.", "These are the figures of the magnetic order that is given, and can change much with that order.", "The remaining notes are on the crystal's structure and ground state.", "r²SCAN puts the magnetic metals Cr, Fe and Co too low in energy beside many of their compounds, so one that has been made can seem unstable, most of all where that element is among its competing phases.", "r²SCAN can give a metal moments that are too large, or that the real one lacks, and can choose the wrong order."], "values": {"plasma_frequency_eV": 4.46, "rms_fermi_velocity_1e5_m_per_s": 4.14, "resistivity_times_mean_free_path_1e-16_ohm_m2": 11.8, "lowest_plasma_frequency_eV": 3.92, "highest_plasma_frequency_eV": 4.93, "resistivity_times_mean_free_path_along_best_axis_1e-16_ohm_m2": 10.1, "resistivity_times_mean_free_path_along_worst_axis_1e-16_ohm_m2": 16.1, "spin_polarisation_of_current_percent": 32}, "structure": {"cell": {"a": 8.201, "b": 3.908, "c": 7.789, "beta": 118.42}, "sites": [["W", "2a", 0, 0, 0], ["Fe", "2c", 0, 0, 0.5], ["Fe", "4i", 0.4983, 0, 0.7494], ["Ir", "4i", 0.2486, 0, 0.8735], ["Ir", "4i", 0.2541, 0, 0.3769]], "relaxed_in": "r²SCAN", "starting_structure": "a calculated one from the Alexandria database"}, "ground_state": {"method": "r²SCAN", "program": "dft", "energy_above_hull_meV_per_atom": 88, "magnetic_order": "ferrimagnetic"}, "notes_on_the_results": {"notes": ["The plasma frequency is 4.93 eV normal to the bc plane, 4.48 along b and 3.92 along c, with a root mean square of 4.46.", "The resistivity times λ is 10.1 × 10⁻¹⁶ Ω m² normal to the bc plane, 10.9 along b and 16.1 along c, with a harmonic mean of 11.8.", "The mean plasma frequency is 3.63 eV for the majority spin and 2.59 eV for the minority spin, which add in squares. In these sums the two spins have 0.25 and 0.36 states per eV and atom, with root-mean-square velocities of 5.31 and 3.12 × 10⁵ m/s. With one relaxation time, the current's spin polarisation is 32%, in favour of the majority spin."]}, "run_times": {"this_property": ["r²SCAN single point with band energies, 37 runs (8 atoms, 980 k-points, spin-polarised): from 20 s (bands at 518 k-points) to 85 s (bands at 320 k-points) on 16 vCPUs, summing to 28 min.", "BoltzTraP2, band interpolation and Boltzmann transport, 3 runs (8 atoms): from 8 s (13 bands, 184 irreducible k-points) to 17 s (14 bands, 1,412 irreducible k-points) on 4 vCPUs (Intel Xeon), summing to 35 s.", "BoltzTraP2, band interpolation and Boltzmann transport, 2 runs (8 atoms, 14 bands): 46 s (3,989 irreducible k-points) and 8.7 min (12,138 irreducible k-points) on 32 vCPUs (AMD EPYC).", "Together these used 13 vCPU-hours."]}}